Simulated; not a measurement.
{"formula": "La6Sb3As2P", "space_group": "C2/m", "property": "optical response and colour of a metal", "method": {"name": "r²SCAN+rVV10", "program": "dft", "known_error": "In our tests on 21 metals, its reflectance near 633 nm missed the measured one by 4 percentage points in the median, but by 19 to 28 in copper, TiN and AuAl₂, and in an earlier test by 38 in VN."}, "notes": ["The spectrum is that of independent particles, without local fields or spin–orbit coupling. The free electrons' damping isn't calculated, but taken as 0.1 eV. The transitions between bands are smeared by 0.1 eV, and their lifetimes, which would smooth peaks and dips, are left out.", "A reflectance is a flat surface's at normal incidence, and the colour is that of its mirror reflection in daylight. They and ε are means over polarisations. The film is free-standing and has that mean ε, and the sunlight is AM1.5G. The sphere is far smaller than the wavelength, and a value for a range is a mean over photon energy. The dip is the lowest clear local minimum from 390 to 750 nm, and its place is only rough.", "r²SCAN+rVV10 misplaces the f levels of La, so the transitions from or to them are unreliable."], "caution": "Some of these results are doubtful; see the notes after them.", "structure": {"cell": {"a": 19.544, "b": 4.465, "c": 8.976, "beta": 103.67}, "sites": [["La", "4i", 0.1616, 0, 0.5904], ["La", "4i", 0.1698, 0, 0.0753], ["La", "4i", 0.4972, 0, 0.2621], ["Sb", "2a", 0, 0, 0], ["Sb", "4i", 0.3327, 0, 0.6661], ["As", "4i", 0.3338, 0, 0.1672], ["P", "2c", 0, 0, 0.5]], "relaxed_in": "r²SCAN+rVV10", "starting_structure": "a calculated one from the Alexandria database"}, "values": {"unscreened_plasma_energy_of_free_electrons_eV": null, "polarisation_of_plasmon_and_onset": "none, as they are those of the mean ε", "lowest_plasmon_eV": null, "interband_onset_eV": null, "reflectance_percent": {"450 nm": 37, "550 nm": 31, "633 nm": 33, "650 nm": 34}, "permittivity_at_633_nm": {"ε1": 7.5, "ε2": 8.3}, "dip_in_reflectance": {"wavelength_nm": 560, "reflectance_percent": 31}, "interband_ε2": {"0.5 eV": 8.1, "0.75 eV": 12, "1 eV": 11, "1.25 eV": 10, "1.5 eV": 11, "2 eV": 8.1, "3 eV": 10, "5 eV": 8.0}, "colour_CIELAB": {"L*": 64, "a*": 2, "b*": -6, "C*": 6}, "sunlight_absorbed_by_an_opaque_piece_percent": 63, "daylight_through_a_10_nm_film_percent": 46, "width_of_hyperbolic_range_eV": 0.0, "absorption_of_a_small_sphere_in_water_um2_per_um3": {"400 to 700 nm": 11, "700 to 1350 nm": 5.1}, "mean_interband_ε2_from_800_to_2500_nm": 11}, "ground_state": {"method": "r²SCAN+rVV10", "program": "dft", "energy_above_hull_meV_per_atom": 22, "magnetic_order": "none"}, "notes_on_the_results": {"notes": ["In this method it is a semimetal, whose few free carriers depend on how the Fermi level is smeared. Their plasma energy comes out about 1.0 eV, which is too rough to count as a value, and the plasmon gets none either.", "Up to 8 eV, the mean ε₂ of the transitions between bands has local peaks of 12 at 0.8 eV, 11 at 3.9 eV and 9.3 at 5.7 eV. It is already over 1 at 0.3 eV, the lowest energy that is looked at, so no onset is given.", "At 633 nm, depending on the polarisation, the reflectance runs from 32 to 36%, a contrast of 4 points.", "Between 0.5 and 5 eV, a small sphere of it in water absorbs with its most prominent peak at 2.04 eV, where its cross-section for each volume is 9.4 μm² per μm³ and ε is 6.9 + 7.0i for the polarisation that absorbs most. By 5 eV that cross-section has risen further, to 46. The sphere's plasmon needs ε₁ near −3.5 and a small ε₂.", "From 5.67 eV to 5.74 eV, ε₁ is negative for one polarisation and positive for another. But to count as hyperbolic it has to be larger in size than ε₂ in both, and no such range is 0.05 eV wide. Within that stretch it comes nearest at 5.70 eV, where ε is −0.27 + 9.7i at 36° from c and 0.27 + 9.0i along b."]}, "run_times": {"this_property": ["r²SCAN+rVV10 single point with independent-particle optics (12 atoms, 160 k-points, 80-point k-mesh for the optics, 248 bands, k·p interpolation between the k-points): 84 s on 16 vCPUs (AMD EPYC)."]}}